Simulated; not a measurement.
{"material": "amorphous SiO₂/largely crystalline HfO₂ with an oxide layer of Li, at 10.9×10¹⁴ cations/cm²", "family": "thinner and thicker dipole layers between amorphous silica and largely crystalline hafnia", "design": {"dopant": "Li", "codopant": null, "share": 50, "cations": 12}, "added_cations_1e14_per_cm2": {"Li": 10.88}, "method": "Learned potentials made this structure. NEP89 quenched the two films, and PET-MAD relaxed them, and then, with every mass set to 25 u, melted the middle of the stack at 5000 K, held it at 3200 K for 4.5 ps, cooled it to 1400 K in 9 ps and then to 100 K, and relaxed it. r²SCAN at 500 eV (PAW, Γ point, dipole correction) then relaxed it for up to 12 steps, towards 0.12 eV/Å. Atoms tagged 0 stayed where the potentials put them, and those tagged 2 moved as one body. The undoped stacks' and crystalline oxides' values were calculated beforehand in the DFT code, with the same PAW files. A threshold shift is the vacuum step of a blank, which is the same stack with a layer of HfO₂, less this stack's. The blank's layer has as many cations as this one. What HSE06 adds to the blank is taken from a blank with eight. No cell was tested for whether bonds still join the silica to the hafnia.", "check_against_measurements": "At this dose the method failed its check. With La, Al and Y, mean shifts from the blank were 0.37 V off, where predicting no shift gives 0.29, though the three came out in the measured order. From the stack with no layer, which wasn't the check's zero, they were 0.20 V off. The measured values were interpolated or scaled from other doses, and the other elements and quantities are unchecked at this one. No measured shift was compared for Li.", "limits": "There is no silicon channel, gate metal or fixed charge, and the layer was put at the interface by hand. The potentials have no explicit long-range electrostatics. PET-MAD's energies favour large dipoles more than r²SCAN's do, so it probably exaggerates differences between layers. The slab's free faces can set its gap. The melt's height is fixed by an assumed volume for each oxide, which the added thickness mostly repeats.", "note": "This is one small glass. Its step scatters from glass to glass by 0.6 to 1.2 V, depending on the layer, so only the mean of many is a prediction. A state's shares are as the DFT code divides it among the atoms, and another division would give other shares.", "zero_of_the_shifts": "The blank only adds HfO₂ to HfO₂, which should shift nothing, yet its vacuum step lies 0.41 ± 0.05 V from that of the stack with no layer, for an unknown cause. So the zero of these shifts is unsure by about that much, and those from the blank were mostly more negative than the measured ones.", "threshold_shift_of_all_cells_V": {"mean": -1.073, "standard_error": 0.085, "cells": 125, "mean_from_the_stack_with_no_layer": -0.671}, "r2SCAN": {"vacuum_step_hafnia_less_silica_eV": -0.115, "slab_gap_eV": 4.18, "highest_filled_state_shares": {"O": 0.93, "Si": 0.0, "Hf": 0.04, "Li": 0.02}, "lowest_empty_state_shares": {"O": 0.41, "Si": 0.02, "Hf": 0.56, "Li": 0.0}, "threshold_shift_V": -1.678, "largest_force_left_eV_per_angstrom": 0.109, "dopants": {"Li": {"effective_coordination_number": 3.36, "oxygen_bond_angstrom": 1.966, "share_of_its_oxygens_on_Si": 0.68, "share_of_its_oxygens_on_Hf": 0.52}}, "Si_O_Si_bridges": 40, "oxygens_on_one_Si": 16, "O_O_bonds": 0}, "structure_from_the_learned_potentials": {"cell_angstrom": [10.5, 10.5, 28.0], "elements": "O O O O O O Si Si Si O O O Si O Si Si Si Si O O O O O Si O O O Si O O Si O O O Si O O O Si O O Si O O O O O Si Si O Si O O O O O Si O O Si O Si O Si Si Si O O Si O O O O Hf Hf O Hf Hf O O Hf O O O Hf O O O O O O O Hf O Hf O O O O O Hf Hf O O O Hf Hf Hf O Hf O Hf O O O Hf O Hf O O O O O Hf O O O O O Hf O O Hf O Hf O O O Hf O O Hf Hf O Li Li Li Li Li Li O O O Li Li O O Li Li Li O Li", "tags": "110011000000110100011000011101011011011011000001000010111000010101010111122221121222212121222121212221222112111121121212212111122212111111112212111111111111111111", "positions_angstrom": [[8.729, 4.523, 11.985], [3.12, 5.734, 10.81], [2.245, 6.961, 6.052], [9.739, 0.756, 5.266], [10.223, 1.388, 10.537], [6.732, 9.912, 10.339], [4.377, 3.445, 6.834], [8.325, 4.834, 6.614], [2.793, 5.748, 6.981], [3.972, 4.904, 6.202], [1.731, 2.239, 8.904], [9.006, 8.667, 5.594], [3.861, 10.078, 14.441], [3.38, 0.339, 13.032], [6.05, 4.673, 8.842], [7.478, 10.16, 11.828], [5.438, 9.182, 6.67], [8.047, 7.608, 6.391], [8.058, 1.578, 7.037], [0.233, 3.851, 10.394], [4.359, 8.012, 10.398], [2.16, 9.079, 7.803], [0.265, 2.458, 6.842], [9.608, 6.411, 8.625], [4.755, 3.789, 8.394], [6.899, 4.156, 10.146], [1.515, 2.05, 14.152], [10.421, 10.353, 11.115], [3.973, 8.956, 5.995], [6.51, 6.282, 11.901], [6.451, 1.424, 6.914], [6.304, 3.89, 12.821], [0.772, 5.699, 12.124], [10.213, 9.863, 7.473], [10.084, 5.071, 11.249], [9.03, 9.663, 11.486], [1.187, 9.284, 5.396], [5.54, 6.121, 9.314], [2.274, 6.419, 12.085], [9.506, 5.06, 7.727], [9.471, 6.152, 10.185], [9.89, 7.779, 15.384], [5.422, 9.258, 8.313], [1.712, 4.614, 7.453], [3.032, 2.526, 6.72], [6.487, 8.022, 6.264], [5.645, 2.652, 6.202], [4.026, 6.592, 9.774], [9.346, 2.083, 6.176], [3.34, 6.514, 8.293], [2.411, 8.58, 6.267], [6.914, 4.845, 7.461], [5.5, 1.771, 18.81], [8.411, 7.38, 8.0], [0.667, 9.524, 9.918], [7.471, 1.201, 12.18], [1.007, 2.433, 10.348], [0.404, 7.352, 8.396], [8.251, 6.157, 5.677], [1.647, 2.975, 7.475], [6.047, 0.08, 6.111], [1.964, 1.244, 12.906], [5.942, 1.275, 8.447], [7.054, 4.795, 11.737], [10.173, 9.781, 5.852], [5.513, 0.044, 9.435], [8.738, 3.546, 5.693], [4.117, 0.176, 10.114], [0.667, 8.96, 8.417], [2.153, 7.993, 12.048], [0.885, 0.017, 12.411], [5.028, 0.436, 15.189], [6.204, 6.581, 15.465], [1.983, 4.432, 21.202], [8.98, 4.426, 21.208], [0.232, 0.291, 20.91], [0.237, 7.016, 22.303], [7.243, 8.372, 18.596], [7.155, 1.456, 16.979], [7.235, 5.541, 20.923], [6.587, 8.461, 14.864], [7.235, 0.292, 20.917], [5.486, 5.872, 22.734], [0.216, 3.013, 20.719], [3.733, 1.763, 22.303], [8.946, 9.44, 19.061], [1.982, 0.623, 22.72], [4.231, 4.052, 16.873], [5.48, 3.06, 22.687], [1.941, 9.033, 18.786], [1.992, 8.316, 22.666], [3.751, 8.265, 20.715], [0.228, 1.764, 22.302], [0.597, 6.258, 18.084], [3.742, 7.018, 22.302], [7.371, 4.5, 17.02], [8.987, 8.313, 22.68], [3.167, 5.952, 13.391], [1.988, 5.876, 22.726], [1.975, 3.062, 22.669], [5.487, 9.678, 21.198], [10.492, 8.045, 18.595], [8.983, 0.618, 22.728], [3.736, 0.292, 20.908], [5.492, 8.314, 22.678], [7.277, 2.822, 18.488], [5.469, 0.417, 17.242], [5.486, 4.427, 21.211], [6.757, 9.2, 16.762], [3.886, 3.02, 18.539], [2.002, 3.764, 18.992], [5.557, 5.468, 17.176], [5.478, 0.618, 22.726], [9.017, 4.221, 19.125], [3.531, 6.69, 17.087], [7.231, 1.764, 22.31], [8.861, 1.718, 18.949], [8.982, 9.677, 21.201], [5.507, 9.528, 19.072], [8.99, 5.87, 22.732], [3.741, 3.013, 20.722], [9.308, 6.273, 15.664], [3.739, 5.54, 20.918], [2.093, 10.365, 17.074], [3.948, 9.362, 17.112], [5.525, 4.317, 19.052], [10.359, 3.571, 16.932], [8.974, 3.061, 22.686], [7.229, 3.011, 20.725], [1.985, 9.682, 21.195], [10.415, 8.699, 16.69], [0.233, 5.538, 20.917], [3.941, 8.077, 18.536], [0.576, 0.915, 17.722], [0.096, 2.617, 18.643], [1.753, 5.092, 15.671], [3.382, 1.325, 17.476], [4.509, 8.587, 14.234], [2.53, 6.657, 15.18], [5.701, 6.988, 18.533], [0.231, 8.263, 20.717], [7.239, 7.018, 22.309], [9.422, 5.263, 17.408], [7.241, 8.262, 20.72], [2.026, 5.13, 17.52], [1.086, 3.389, 15.312], [3.409, 9.418, 11.518], [6.322, 2.118, 13.281], [5.554, 7.854, 12.057], [1.313, 8.934, 13.404], [6.738, 9.172, 12.874], [8.648, 6.991, 18.347], [8.625, 8.511, 14.701], [4.922, 5.18, 13.053], [8.471, 2.401, 11.227], [2.06, 2.155, 11.524], [2.375, 9.896, 15.14], [6.361, 7.921, 9.613], [7.679, 5.403, 15.021], [3.504, 9.212, 9.169], [0.815, 7.598, 14.605], [9.01, 0.405, 17.641]]}, "structure_after_r2SCAN": {"cell_angstrom": [10.5, 10.5, 28.0], "elements": "O O O O O O Si Si Si O O O Si O Si Si Si Si O O O O O Si O O O Si O O Si O O O Si O O O Si O O Si O O O O O Si Si O Si O O O O O Si O O Si O Si O Si Si Si O O Si O O O O Hf Hf O Hf Hf O O Hf O O O Hf O O O O O O O Hf O Hf O O O O O Hf Hf O O O Hf Hf Hf O Hf O Hf O O O Hf O Hf O O O O O Hf O O O O O Hf O O Hf O Hf O O O Hf O O Hf Hf O Li Li Li Li Li Li O O O Li Li O O Li Li Li O Li", "tags": "110011000000110100011000011101011011011011000001000010111000010101010111122221121222212121222121212221222112111121121212212111122212111111112212111111111111111111", "positions_angstrom": [[8.705, 4.488, 11.94], [3.146, 5.628, 10.73], [2.245, 6.961, 6.052], [9.739, 0.756, 5.266], [10.172, 1.326, 10.482], [6.68, 9.987, 10.314], [4.377, 3.445, 6.834], [8.325, 4.834, 6.614], [2.793, 5.748, 6.981], [3.972, 4.904, 6.202], [1.731, 2.239, 8.904], [9.006, 8.667, 5.594], [3.791, 9.681, 14.146], [3.326, 0.138, 12.865], [6.05, 4.673, 8.842], [7.427, 10.172, 11.794], [5.438, 9.182, 6.67], [8.047, 7.608, 6.391], [8.058, 1.578, 7.037], [0.148, 3.774, 10.312], [4.35, 7.98, 10.38], [2.16, 9.079, 7.803], [0.265, 2.458, 6.842], [9.608, 6.411, 8.625], [4.755, 3.789, 8.394], [6.818, 4.138, 10.194], [1.575, 1.69, 14.251], [10.344, 10.3, 11.076], [3.973, 8.956, 5.995], [6.463, 6.285, 11.891], [6.451, 1.424, 6.914], [6.427, 3.978, 13.019], [0.79, 5.528, 12.054], [10.213, 9.863, 7.473], [10.058, 5.005, 11.198], [8.948, 9.61, 11.406], [1.187, 9.284, 5.396], [5.563, 6.139, 9.266], [2.272, 6.274, 11.998], [9.506, 5.06, 7.727], [9.468, 6.134, 10.176], [9.671, 7.522, 15.135], [5.422, 9.258, 8.313], [1.712, 4.614, 7.453], [3.032, 2.526, 6.72], [6.487, 8.022, 6.264], [5.645, 2.652, 6.202], [4.045, 6.552, 9.758], [9.346, 2.083, 6.176], [3.34, 6.514, 8.293], [2.411, 8.58, 6.267], [6.914, 4.845, 7.461], [5.357, 1.465, 18.615], [8.411, 7.38, 8.0], [0.654, 9.499, 9.912], [7.508, 1.202, 12.203], [0.955, 2.371, 10.329], [0.404, 7.352, 8.396], [8.251, 6.157, 5.677], [1.647, 2.975, 7.475], [6.047, 0.08, 6.111], [1.925, 1.057, 12.879], [5.942, 1.275, 8.447], [7.026, 4.799, 11.776], [10.173, 9.781, 5.852], [5.453, 0.064, 9.417], [8.738, 3.546, 5.693], [4.019, 0.147, 10.019], [0.667, 8.96, 8.417], [2.08, 7.841, 11.906], [0.788, -0.097, 12.383], [5.043, -0.145, 14.951], [5.969, 6.373, 15.192], [1.82, 4.12, 20.933], [8.817, 4.114, 20.94], [0.068, -0.021, 20.642], [0.073, 6.704, 22.035], [7.108, 8.038, 18.366], [6.861, 1.313, 16.617], [7.071, 5.23, 20.655], [6.419, 8.347, 14.68], [7.071, -0.02, 20.649], [5.322, 5.56, 22.466], [0.052, 2.701, 20.451], [3.569, 1.451, 22.034], [8.799, 9.132, 18.81], [1.818, 0.311, 22.452], [4.055, 3.763, 16.597], [5.316, 2.748, 22.419], [1.79, 8.764, 18.491], [1.828, 8.004, 22.398], [3.587, 7.953, 20.446], [0.064, 1.452, 22.034], [0.439, 5.966, 17.816], [3.578, 6.706, 22.034], [7.194, 4.254, 16.748], [8.824, 8.001, 22.412], [3.114, 5.795, 13.318], [1.824, 5.564, 22.458], [1.811, 2.751, 22.401], [5.323, 9.366, 20.93], [10.348, 7.749, 18.337], [8.82, 0.306, 22.459], [3.572, -0.02, 20.64], [5.328, 8.002, 22.409], [7.103, 2.555, 18.195], [5.338, 0.112, 17.071], [5.322, 4.115, 20.942], [6.716, 8.976, 16.598], [3.738, 2.717, 18.261], [1.851, 3.449, 18.71], [5.379, 5.185, 16.887], [5.314, 0.306, 22.457], [8.849, 3.916, 18.845], [3.308, 6.389, 16.877], [7.067, 1.452, 22.042], [8.676, 1.398, 18.569], [8.819, 9.365, 20.932], [5.354, 9.218, 18.825], [8.826, 5.558, 22.463], [3.577, 2.702, 20.453], [9.072, 6.022, 15.407], [3.575, 5.228, 20.65], [1.992, 10.086, 16.766], [3.825, 9.041, 16.854], [5.347, 4.023, 18.773], [10.167, 3.262, 16.658], [8.81, 2.749, 22.417], [7.065, 2.699, 20.456], [1.821, 9.37, 20.926], [10.205, 8.43, 16.443], [0.069, 5.227, 20.649], [3.78, 7.778, 18.29], [0.507, 0.628, 17.474], [-0.08, 2.311, 18.362], [1.49, 4.845, 15.444], [3.316, 1.018, 17.146], [4.433, 8.239, 13.756], [2.28, 6.417, 15.034], [5.536, 6.694, 18.233], [0.067, 7.951, 20.449], [7.075, 6.706, 22.041], [9.259, 4.979, 17.126], [7.077, 7.95, 20.451], [1.885, 4.839, 17.293], [0.943, 3.109, 15.189], [3.274, 9.301, 11.374], [6.457, 2.15, 13.387], [5.371, 7.828, 12.065], [1.171, 8.719, 13.264], [6.642, 9.167, 12.761], [8.507, 6.677, 18.108], [8.429, 8.291, 14.464], [5.129, 5.471, 13.379], [8.497, 2.406, 11.256], [1.934, 2.081, 11.569], [2.323, 9.428, 14.859], [6.323, 7.948, 9.71], [7.445, 5.12, 14.714], [3.556, 9.128, 9.086], [0.587, 7.343, 14.357], [8.909, 0.012, 17.346]]}, "run_times": ["melt and quench of 2 cells with the learned potential PET-MAD, 64 runs (162 atoms): 2,382 to 5,534 s each on 4 vCPUs (AMD EPYC, Intel Xeon).", "r²SCAN relaxation, 125 runs (162 atoms): 84 to 815 s each on 16 vCPUs (AMD EPYC, Intel Xeon).", "HSE06 single point, 4 runs (162 atoms): 413 to 590 s each on 16 vCPUs (AMD EPYC)."]}